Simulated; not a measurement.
{"fragment": "MoH2(cyclo[CCHCHCHCH])Cp", "formula": "MoC10H11", "abbreviations": {"Cp": "cyclopentadienyl, C5H5"}, "face": "Mo(111)", "about": "Part of a network of reactions for the thermal atomic layer deposition of Mo on itself. The slab was cut from the crystal at rev-vdW-DF2's lattice (a = 3.149 Å), and is 9.7 Å thick, with its lowest 50% of atoms held. In rev-vdW-DF2 its surface energy is 8% above that of the lowest face that was tried, (110). In rev-vdW-DF2's tests of this slab with Cl, CO and an adatom, a finer k-mesh than the energies' moved an energy of adsorption by up to 0.03 eV (1.5%), a wider cell (where the site was the same) by 0.010 eV (0.6%), and more held layers by 0.06 eV (3.7%), where the percentages are of those energies' mean size.", "method": "Plane-wave PAW DFT. rev-vdW-DF2 made the structures and vibrations, from starts that learned potentials proposed, and r²SCAN+rVV10, optB88-vdW and RPBE are single points on those structures. optB88-vdW is close kin to rev-vdW-DF2, so their agreement shows little, and RPBE has no dispersion, so it binds large fragments too weakly. A star marks what is adsorbed. Each fragment is alone in its cell on a clean face, where a film that grows is crowded and rough. Energies are electronic, with no zero-point energy unless they say so. The slab is Mo108, with its lowest 54 atoms held, in a cell of 1.55 nm² by 27.5 Å, with a dipole correction. Its k-mesh is 2×2 shifted for structures and 2×2 shifted for energies, which are extrapolated from a Gaussian smearing of 0.2 eV. Each energy had a search for lower electronic states. rev-vdW-DF2's also tested for a magnet, and the other methods have spin only where it found one. Free molecules and solids were relaxed in rev-vdW-DF2 too, in cells and meshes of their own, and each method has one cutoff for them and the slab. Atoms count as bonded within 1.22 times the sum of their covalent radii plus 0.1 Å, and hollows of different stacking aren't told apart. Wavenumbers are with the slab held still, so by the reduced mass the stretch of a bond to one of its atoms is too low, by up to about half where that atom is much the lighter.", "search": "The learned potential PET-MAD relaxed 112 starts, which were made by docking it at random sites. It then tried 96 changes to the lowest. Another learned potential relaxed 144 more starts. DFT relaxed 4 of the proposed structures.", "known_errors": ["Against 9 binding energies of H, O and small molecules on Ru, Rh and Ir, derived from measurements, the mean absolute error was 0.33 eV (29% of the mean size) in rev-vdW-DF2, 0.49 (43%) in r²SCAN+rVV10, 0.33 (29%) in optB88-vdW and 0.29 (25%) in RPBE. In rev-vdW-DF2, all of them were too strong. RPBE's error is mostly that of NH₃ and two alkanes, which it binds too weakly or not at all. In rev-vdW-DF2, 7 differences between them of over 0.2 eV (0.61 on average) were 25% off, and 100% had the right sign. So rev-vdW-DF2 missed our pass mark (0.2 eV and 25%, with differences under 50% off and 85% right in sign). Trends between faces are barely tested. No measured case had a halogen, a precursor or a large ligand, or was on Mo or a compound.", "In all 26 whole reactions that were checked against tabulated enthalpies (of metal halides, carbonyls and RuO₄), all four methods put the way from the gaseous precursor to the film too far uphill, by a mean 1.6 to 1.9 eV a molecule (47% to 57% of the mean size). Their spread doesn't show this error, and how it's shared among the steps is unknown.", "A random 75 early fragments were searched again, about three times as hard and from another seed. In rev-vdW-DF2 that found a state over 0.1 eV lower (3% of a mean formation energy) in 6 of them, by at most 0.8 eV. The larger ones among them had had about 50 to 65 starts on PET-MAD, where later ones have 112."], "first_starts_that_became_something_else_on_PET-MAD": {"MoH2(cyclo[CCHCHCHCH])2* + H*": 7, "MoH(cyclo[CCHCHCHCH])(Cp)* + H*": 4, "MoH3(cyclo[CCHCHCHCH])2*": 2, "MoH2(cyclo[CCHCCHCH])(Cp)* + H*": 1, "others": 2}, "formation_energy_eV": {"reaction": "Mo(solid) + 10 CH4(g) → MoH2(cyclo[CCHCHCHCH])(Cp)* + 14.5 H2(g)", "rev-vdW-DF2": 6.81, "r²SCAN+rVV10": 7.69, "optB88-vdW": 6.93, "RPBE": 10.37, "range": "3.56 eV, 45% of their mean size (0.88 eV without RPBE)", "signs": "agree"}, "in_rev-vdW-DF2": {"bonded": "Mo to 7 Mo; C to 1 Mo (×7); C to 2 Mo (×2); H to 2 Mo; H to 1 Mo", "bonds_to_the_slab_Å": {"Mo1–Mo(s)": [2.51, 2.69, 2.77, 2.84, 2.99, 3.1, 3.13], "C2–Mo(s)": [2.44], "C4–Mo(s)": [2.42], "C6–Mo(s)": [2.35], "C8–Mo(s)": [2.3], "C10–Mo(s)": [2.37], "C12–Mo(s)": [2.4, 2.45], "C13–Mo(s)": [2.41], "C17–Mo(s)": [2.31], "C19–Mo(s)": [2.42, 2.49], "H21–Mo(s)": [1.97, 1.99], "H22–Mo(s)": [1.92]}, "own_bonds_Å": {"C2–C4": 1.43, "C4–C6": 1.42, "Mo1–C8": 2.45, "C6–C8": 1.45, "C2–C10": 1.41, "C8–C10": 1.44, "Mo1–C12": 2.15, "C12–C13": 1.46, "C13–C15": 1.41, "C15–C17": 1.41, "C12–C19": 1.49, "C17–C19": 1.46, "Mo1–H21": 1.99, "Mo1–H22": 1.85}, "bader_charge_e": -1.79, "bader_charges_e": {"Mo1": 0.68, "C2": -0.12, "C4": -0.13, "C6": -0.12, "C8": -0.26, "C10": -0.12, "C12": -0.48, "C13": -0.18, "C15": -0.03, "C17": -0.22, "C19": -0.25}, "work_function_eV": {"clean": 4.27, "with_it": 3.92}, "d_band_centre_of_the_bonded_atoms_when_clean_eV": -0.16, "largest_move_of_a_slab_atom_Å": 0.36, "wavenumbers_cm-1": "73 85 97 111 129 150 169 199 238 247 280 286 299 305 308 476 561 570 574 580 634 667 743 749 755 779 787 799 804 810 828 850 885 906 931 948 970 977 980 1016 1026 1032 1052 1075 1087 1133 1200 1204 1220 1254 1304 1342 1346 1352 1375 1381 1391 2799 3000 3005 3021 3082 3097 3098 3129 3139", "poses_and_their_eV_above_it_on_the_structures_mesh": [["Mo to 7 Mo; C to 1 Mo (×7); C to 2 Mo (×2); H to 2 Mo; H to 1 Mo", 0.0], ["Mo to 7 Mo; C to 1 Mo (×7); C to 2 Mo (×2); H to 2 Mo (×2)", 0.03], ["Mo to 7 Mo; C to 2 Mo (×2); H to 1 Mo; C to 1 Mo (×7); H to 2 Mo (×2)", 0.05], ["Mo to 7 Mo; C to 2 Mo (×2); C to 1 Mo (×2); H to 2 Mo (×2)", 0.59]], "structure_Å": "Mo1 0.00 0.00 0.98; C2 3.98 1.23 2.23; H3 5.06 1.05 2.15; C4 3.35 2.51 2.25; H5 3.86 3.47 2.21; C6 1.96 2.32 2.42; H7 1.21 3.09 2.52; C8 1.71 0.89 2.49; H9 0.81 0.43 2.96; C10 2.99 0.23 2.39; H11 3.15 -0.84 2.48; C12 -1.97 -0.48 1.69; C13 -3.05 0.39 2.17; H14 -2.92 1.42 2.51; C15 -4.19 -0.39 2.49; H16 -5.10 0.00 2.94; C17 -3.92 -1.75 2.25; H18 -4.46 -2.58 2.73; C19 -2.57 -1.84 1.70; H20 -1.95 -2.73 1.87; H21 -0.57 1.90 1.08; H22 0.41 -1.64 1.71; Mo(s) 0.14 0.06 -1.53; Mo(s) -2.18 -1.27 -0.62; Mo(s) 2.35 -1.25 -0.67; Mo(s) 0.11 2.65 -0.63; Mo(s) 2.44 1.31 0.35; Mo(s) 0.17 -2.62 0.08; Mo(s) -2.19 1.32 0.12; Mo(s) -4.38 -2.51 0.12"}, "notes_on_the_results": {"doubts": ["It has a ring that lies on the slab, and holds its Mo by only one carbon, so it's well on the way to splitting."]}, "run_times": ["a search for a fragment's poses with the learned potential PET-MAD (130 atoms): 1,050 s on 16 vCPUs (AMD EPYC).", "relaxations with a learned potential, and not DFT (130 atoms): 39 s on one shared H100.", "rev-vdW-DF2 relaxation of a slab, 5 runs (108 to 130 atoms): 110 to 1,133 s each on 16 vCPUs (AMD EPYC, Intel Xeon).", "rev-vdW-DF2 single point on a slab, with a search for lower electronic states, 3 runs (108 to 130 atoms): 54 to 739 s each on 16 vCPUs (AMD EPYC).", "r²SCAN+rVV10 single point on a slab, with a search for lower electronic states, 2 runs (108 to 130 atoms): 330 to 338 s each on 16 vCPUs (AMD EPYC, Intel Xeon).", "optB88-vdW single point on a slab, with a search for lower electronic states, 2 runs (108 to 130 atoms): 64 to 154 s each on 16 vCPUs (AMD EPYC).", "RPBE single point on a slab, with a search for lower electronic states, 2 runs (108 to 130 atoms): 70 to 78 s each on 16 vCPUs (AMD EPYC).", "rev-vdW-DF2 force constants of an adsorbate by finite differences in the DFT code, 4 runs (130 atoms): 1,230 to 1,970 s each on 16 vCPUs (AMD EPYC)."]}